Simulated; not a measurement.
{"formula": "Co2IrAl4", "space_group": "R-3m", "property": "magnetic ground state among collinear orders", "method": {"name": "r²SCAN", "program": "dft", "known_error": "On metals of V to Ni other than oxides and halides in our tests, it told rightly whether a magnet has a net moment or is an antiferromagnet in 82 of 96, made strong magnets' net moments 14% too large on average, and gave moments to 13 of 22 that have no magnetic order. Its competing phases and elements may have used any of our builds. Put on one zero, their energies agreed within 0.13 meV per atom in nine of ten, but about one magnetic run in fifty ended in another state."}, "notes": ["The moments are spins alone, and a site's is that within a sphere whose radius is about 0.4 of its atom's shortest bond.", "The values with spin–orbit coupling rest on a further run, with no atom moved and the spins started along c. All the others leave it out.", "r²SCAN puts the magnetic metals Cr, Fe and Co too low in energy beside many of their compounds, so one that has been made can seem unstable, most of all where that element is among its competing phases.", "Plain r²SCAN's moments in the antiferromagnetic metals that we tested were about right where the measured ones are large, but 1 to 2 μB too high where those are about 2 μB or less. Plain r²SCAN also gives moments, small or large, to many metals that have no magnetic order."], "caution": "Some of these results are doubtful; see the notes after them.", "structure": {"cell": {"a": 4.085, "c": 19.48}, "sites": [["Co", "6c", 0, 0, 0.2537], ["Ir", "3a", 0, 0, 0], ["Al", "6c", 0, 0, 0.1307], ["Al", "6c", 0, 0, 0.3836]], "relaxed_in": "r²SCAN", "starting_structure": "a calculated one from the Alexandria database"}, "values": {"magnetic_order": "antiferromagnetic", "kind_of_order_is_decided_in_this_method": false, "net_moment_μB_per_formula_unit": 0.0, "site_moments_μB": {"Co": [0.51, -0.51], "Ir": [0.04, -0.04]}, "with_spin_orbit": {"sizes_of_spin_moments_μB": {"Co": 0.53}}, "without_it_on_the_same_k_points": {"sizes_of_spin_moments_μB": {"Co": 0.54}}, "list_of_orders": [{"order": "the ground state's order (spins opposed in 2/3 of the Co–Co pairs at 3.90 Å)", "energy_meV_per_magnetic_atom": -2.6}, {"order": "spins opposed in all of the Co–Co pairs at 3.90 Å (0.4 μB on Co)", "energy_meV_per_magnetic_atom": -0.5}, {"order": "parallel spins (0.3 μB on Co)", "energy_meV_per_magnetic_atom": 0}, {"order": "spins opposed in 1/3 of the Co–Co pairs at 3.90 Å (0.3 μB on Co)", "energy_meV_per_magnetic_atom": 0.7}]}, "ground_state": {"method": "r²SCAN", "program": "dft", "energy_above_hull_meV_per_atom": 136}, "notes_on_the_results": {"notes": ["By their coarse meshes of k-points, the list's energies can be several meV off.", "The magnetic order is undecided, since the lowest states are too close to rank with confidence. One of them has a net moment of 0.6 μB per formula unit, and the values are for another. Spins are opposed in 2/3 of the Co–Co pairs at 3.90 Å and in 2/3 at 4.08 Å. The spins form alternating (110) layers, 2.0 Å apart. DFT often gives a metal weak moments that the real one lacks, so this one's may not be real.", "This is the lowest state found from ten collinear starts. The list's distances and energies, per Co, are from rougher runs with fewer k-points, on the structure relaxed from parallel spins. With the full k-points, and relaxed only where that promised a gain, this state lies 2.2 meV per Co below parallel spins. Relaxing this order promised next to no gain, so its structure is the one to which the parallel start relaxed. The list leaves out the state without moments, which lies at +3.4."]}}